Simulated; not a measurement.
{"formula": "CaNiIn", "space_group": "Pnma", "property": "orbital make-up of the electronic states", "method": {"name": "r²SCAN, with Löwdin's projections of the states", "program": "our DFT code", "known_error": "In our tests on 61 crystals, our DFT code and VASP agreed within 0.05 eV on a centre and 1 point on a share nine times in ten, but another choice of orbitals often changes a share by 10 to 60% of itself, and typically moves a centre by 0.1 eV, or by 0.3 for an early metal's d and 0.7 for a metal's p."}, "notes": ["Our DFT code projects the states on free atoms' orbitals, made orthogonal by Löwdin's method, and our own script averages over energy, so counts and shares are approximate.", "A shell's centre is the mean energy of the middle 80% of its filled states, over all its element's atoms, and its marks are the means around their 10% and 90% points. Its count includes its share of the bonds, so a formally empty shell has one too.", "Energies are from the Fermi level, and states are counted down to −12 eV, or −17 for In 5s and In 5p. A shell may have gaps between its marks, so its centre is a mean and needn't be a level. Weight in a distant band can pull a mark far out, and the centre too.", "Densities of states are of both spins, and are converged to about 5%, except beside narrow peaks and in dips. Those at the Fermi level are averaged over about 0.1 eV, so beside a steep edge they take in its tail.", "The rest of the states lies in shells that aren't named, such as most elements' outer s, or in no orbital, as between the atoms. Most metals' empty p shells aren't projected on, so their neighbours' counts and shares take in part of that weight.", "The empty d shell of Ca is projected on for the shares, and not for the counts.", "The d shell of Ca is wide enough to take in part of the neighbours' states, so its weight at the Fermi level can be too high.", "These states are calculated without spin–orbit coupling, which would split In 5p."], "caution": "The crystal's structure or ground state is in some doubt; see the notes after the results.", "values": {"filled_shells": {"Ni 3d": {"electrons_per_atom": 9.0, "centre_eV": -1.42, "lower_mark_eV": -2.2, "upper_mark_eV": -0.8}, "In 5s": {"electrons_per_atom": 1.5, "centre_eV": -5.66, "lower_mark_eV": -7.2, "upper_mark_eV": -2.3}, "In 5p": {"electrons_per_atom": 2.8, "centre_eV": -2.06, "lower_mark_eV": -4.1, "upper_mark_eV": -0.3}}, "states_at_the_fermi_level_per_eV_per_atom": 0.54, "mean_states_per_eV_per_atom_in_ranges_from_the_fermi_level": {"−1.5 to 0 eV": 1.57, "−0.3 to 0 eV": 0.7, "0 to 0.3 eV": 0.45, "0 to 1.5 eV": 0.51}, "shares_at_the_fermi_level_percent": {"In 5p": 37, "Ni 3d": 31, "Ca 3d": 21, "In 5s": 2, "the rest": 8}, "states_at_the_fermi_level_per_eV_per_atom_of_its_element": {"Ca 3d": 0.34, "Ni 3d": 0.5, "In 5s": 0.037, "In 5p": 0.6}}, "structure": {"cell": {"a": 7.621, "b": 4.691, "c": 7.116}, "sites": [["Ca", "4c", 0.0249, 0.25, 0.19], ["Ni", "4c", 0.3497, 0.25, 0.9321], ["In", "4c", 0.189, 0.25, 0.6085]], "relaxed_in": "r²SCAN", "starting_structure": "a calculated one from the Open Quantum Materials Database"}, "ground_state": {"method": "r²SCAN", "program": "our DFT code", "energy_above_hull_meV_per_atom": 58, "magnetic_order": "none"}, "notes_on_the_results": {"notes": ["Within 1.5 eV of the Fermi level the density of states, per eV and atom and averaged over about 0.1 eV, is highest (4.51) at −1.25 eV. It stays above half of that from −1.53 to −1.07 eV, which reaches beyond those 1.5 eV. Within 1.5 eV of the Fermi level it is lowest (0.31) at the upper end of that range.", "The remaining notes are on the crystal's structure and ground state.", "Started from a learned potential's guess instead, DFT relaxes the crystal into another form, with space group Pnma and 20.86 Å³ per atom, which is 12 meV per atom lower.", "Another structure of this formula, one built by analogy with a form of CaPdIn, in space group Pnma too but with its atoms arranged differently, lies 11 meV per atom below the crystal."]}, "run_times": {"this_property": ["Our DFT code, r²SCAN single point with density of states, 2 runs (12 atoms, 200 k-points, 1,134-point k-mesh for the density of states): 48 to 68 s each on 16 vCPUs (Intel Xeon).", "Of these, the runs added for the analysis of the shells (methods run: r²SCAN) used 13 vCPU-minutes.", "Of these, the runs added for the analysis of the Fermi level (methods run: r²SCAN) used 18 vCPU-minutes.", "A calculation may also rest on runs that weren't added for it."]}}